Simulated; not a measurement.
{"property": "core-level binding energies and their shifts (XPS)", "surface": "bare CoSi₂(111), ending in a Si–Co–Si trilayer", "species": "tBuNH2 (tert-butylamine), adsorbed whole. Its N is bonded to 1 Si of the surface.", "structure_from": "r²SCAN+rVV10 in our DFT code relaxed it, after a search with a learned potential. It's the lowest structure found in which the adsorbate stays whole, and its reactions, which may lead lower, weren't searched for. In that functional it lies at -1.48 eV from the clean slab and the free adsorbate.", "series": ["Core levels after adsorption of ammonia and the primary amines, RNH2, on bare CoSi₂(111), ending in a Si–Co–Si trilayer, changing the group R", "Core levels after adsorption of tBuNH2 on bare silicides and aluminides, changing the compound"], "slab": "The slab was cut from the bulk crystal, with 3 Si–Co–Si trilayers. The lowest is held at the bulk's places. Here its cell has 54 Si, 27 Co, 4 C, N and 11 H in all, on 1.10 nm², which makes 0.91 of the added species per nm².", "definition": "A binding energy is the energy that takes one electron out of that atom's core shell, with the other electrons relaxed and the nuclei held, as in the main line of an X-ray photoelectron spectrum (XPS). It counts from the Fermi level. For a shift from a gas, the clean face's work function is added. A shift is this line less the other, so that a positive one is a higher binding energy. Its initial-state part is the change in the depth of the shell's Kohn–Sham level without a hole, and its final-state part is the rest, which is negative where the hole is better screened. Satellites, multiplets and vibrations are left out.", "method": "Plane-wave PAW DFT in VASP 6.6.1, in r²SCAN, RPBE and PBEsol, all on that one structure, with a cutoff of 450 eV, real-space projectors, Gaussian smearing of 0.15 eV, a shifted 3×3 mesh, and the Coulomb kernel cut off across the vacuum. The PAW files are Si_GW, Co, C, N_GW and H. Each energy is the difference of two self-consistent total energies, with and without the hole (ΔSCF). The hole is spherical and has no spin, and the rest of the core is frozen. The runs have no spin. The electron goes to the Fermi level. Our own classical correction, for a charge and its mirror image with the calculated dipole, takes out the repulsion of the hole's periodic images. Charges are Bader's, from critic2, and count the hole's own. They're only a rough guide to a shift, since a hole makes its atom's basin swell, and the border between two atoms of one element moves easily. So a species' gain of Bader electrons overstates what the hole draws from the slab, most of all where its atom is bonded to the surface. A bond here is a distance within about 0.4 Å of the sum of two covalent radii.", "scale": "The calculation gives only differences, so each functional is made to match one measured line of each element, which no shift depends on: N 1s at 405.52 eV in NH3 gas (as given by Jana and Herbert, 2023); C 1s at 290.84 eV in CH4 gas (as given by Wang and Chong, 2025); Si 2p3/2 at 107.1 eV in SiH4 gas (our estimate from the 107.3 eV that Ozaki et al., 2016 give for Si 2p, which we take for the doublet's centre); Co 2p3/2 at 778.06 eV from the Fermi level in CoTe₂ (as given by Shelke et al., 2025).", "known_errors": "Our lab check was on faces of metals, clean and with atoms or small molecules. r²SCAN missed 19 measured shifts of the substrate's own top atoms by 0.07 eV on average, or 20% of their mean size (RPBE by 0.06 eV and PBEsol by 0.06 eV), and by 0.1 at most, and had the right sign in 15 of the 15 of 0.2 eV or more. It missed 34 binding energies by 0.20 eV on average, or 0.05% (RPBE by 0.26 eV and PBEsol by 0.27 eV), and by 0.7 at most. In a change of those from one species or surface to another it missed by 0.29 eV, or 23% of the changes' mean size. That met our own marks. It had no case like this one, with such a species on this sort of substrate, so these values' errors may be larger. The scale of Co is set in a metallic crystal, and carries over to other materials less well. On such scales r²SCAN's binding energies of gases were off from measurements by -0.1 to +0.1 eV for Sn, -1.2 to -0.3 eV for Ti, -1.1 to -0.3 eV for Cr, +0.3 to +0.4 eV for Fe and +0.2 to +0.9 eV for Co (at most 0.3%), and no other element was tested. A distance between such a line and another element's has that error too, and shifts between like compounds should be surer. On the molecules by which we chose the PAW files, r²SCAN's shifts differed on average from those of all-electron PySCF, whose whole core relaxes, by 0.04 eV for N (1%; 8 molecules; 0.02 eV in the final-state part alone), 0.05 eV for C (1%; 10 molecules; 0.03 eV in the final-state part alone), 0.18 eV for Si (7%; 6 molecules; 0.11 eV in the final-state part alone) and 0.04 eV for Co (5%; 2 molecules; 0.17 eV in the final-state part alone). In tests on Al, Cu or Ru, a line moved by 0.02 eV on average and 0.07 at most with the holes twice as far apart, at the same coverage (6 holes, in PBEsol); by 0.01 eV on average and 0.02 at most with a finer k-mesh (6 holes, in PBEsol); by 0.04 eV on average and 0.14 at most with a cutoff of 600 eV and exact projectors (6 holes, in r²SCAN). At the top of a tall species the holes' distance moved one by 0.11 eV. No thicker slab of a metal was tested. No shift of a surface species from a free molecule was checked against measurements, and such a one also has the error of the face's vacuum level. The lines are for this coverage, and include the field of the species in the other cells. In three PBEsol tests outside metals, a quarter of the coverage moved a line by 0.14 to 0.37 eV, or 14 to 27% of the species' change to the vacuum level. A line also depends on its structure: bonds 0.02 Å shorter moved one molecule's Hf 4f by 0.22 eV.", "substrate": {"about": "Its own lines are of a hole in a supercell of 81 atoms of the bulk crystal, at the slab's calculated lattice. The scales' crystals have lattices of their own, so even a pure metal's line can differ a little from the one that sets its scale.", "binding_energy_eV": {"Co 2p3/2": {"r²SCAN": 778.54, "RPBE": 778.61, "PBEsol": 778.59}, "Si 2p3/2": {"r²SCAN": 99.39, "RPBE": 99.5, "PBEsol": 99.58}}, "clean_face's_work_function_eV": {"r²SCAN": 5.29, "RPBE": 5.06, "PBEsol": 5.2}, "work_function_with_the_species_in_r²SCAN_eV": 3.91}, "lines": [{"line": "N 1s", "atom": "N1", "which_is": "N in tBuNH2, bonded to 2 H and C, and to Si of the surface", "atoms_like_it_with_itself": 1, "bond_lengths_ang": {"H": [1.02, 1.03], "C": [1.52], "surface Si": [1.97]}, "height_over_the_clean_face's_outermost_heavy_atom_ang": 1.8, "binding_energy_eV": {"r²SCAN": 400.24, "RPBE": 400.26, "PBEsol": 400.24}, "shifts": [{"from": "free tBuNH2's N bonded to 2 H and C", "eV": {"r²SCAN": 1.0, "RPBE": 0.83, "PBEsol": 0.86}, "initial-state_part_in_r²SCAN_eV": 3.97, "final-state_part_in_r²SCAN_eV": -2.97}], "in_r²SCAN": {"bader_charge_without_and_with_the_hole_e": [-1.37, -1.36], "species'_gain_of_bader_electrons_with_the_hole": 0.36, "correction_for_the_hole's_images_already_included_eV": -0.04}}, {"line": "C 1s", "atom": "C2", "which_is": "C in tBuNH2, bonded to 3 C and N", "atoms_like_it_with_itself": 1, "bond_lengths_ang": {"C": [1.52, 1.52, 1.53], "N": [1.52]}, "height_over_the_clean_face's_outermost_heavy_atom_ang": 3.1, "binding_energy_eV": {"r²SCAN": 286.59, "RPBE": 286.62, "PBEsol": 286.66}, "shifts": [{"from": "free tBuNH2's C bonded to N and 3 C", "eV": {"r²SCAN": 0.4, "RPBE": 0.24, "PBEsol": 0.25}, "initial-state_part_in_r²SCAN_eV": 2.32, "final-state_part_in_r²SCAN_eV": -1.92}], "in_r²SCAN": {"bader_charge_without_and_with_the_hole_e": [0.33, -0.74], "species'_gain_of_bader_electrons_with_the_hole": 0.34, "correction_for_the_hole's_images_already_included_eV": -0.15}}, {"line": "C 1s", "atom": "C3", "which_is": "C in tBuNH2, bonded to 3 H and C", "atoms_like_it_with_itself": 3, "bond_lengths_ang": {"H": [1.09, 1.09, 1.09], "C": [1.52]}, "height_over_the_clean_face's_outermost_heavy_atom_ang": 3.2, "doubt": "With a hole in every cell the work function is under 2 eV, so the species probably draws too many electrons. In one such test, putting the holes twice as far apart cut those by 30%, and the line by 0.11 eV.", "binding_energy_eV": {"r²SCAN": 284.97, "RPBE": 285.06, "PBEsol": 284.97}, "shifts": [{"from": "free tBuNH2's C bonded to 3 H and C", "eV": {"r²SCAN": -0.09, "RPBE": -0.21, "PBEsol": -0.22}, "initial-state_part_in_r²SCAN_eV": 1.67, "final-state_part_in_r²SCAN_eV": -1.76}], "in_r²SCAN": {"bader_charge_without_and_with_the_hole_e": [-0.01, -1.12], "species'_gain_of_bader_electrons_with_the_hole": 0.27, "range_of_the_like_atoms'_initial-state_shifts_from_this_one_eV": [-0.04, 0.34], "correction_for_the_hole's_images_already_included_eV": -0.17}}, {"line": "Si 2p3/2", "atom": "Si4", "which_is": "surface Si bonded to 3 Co and 3 Si, and to N of the species", "atoms_like_it_with_itself": 1, "bond_lengths_ang": {"Co": [2.26, 2.28, 2.32], "Si": [2.58, 2.59, 2.6], "species N": [1.97]}, "height_over_the_clean_face's_outermost_heavy_atom_ang": 0.0, "binding_energy_eV": {"r²SCAN": 99.5, "RPBE": 99.58, "PBEsol": 99.67}, "shifts": [{"from": "the substrate's own line", "eV": {"r²SCAN": 0.11, "RPBE": 0.08, "PBEsol": 0.09}, "initial-state_part_in_r²SCAN_eV": 0.17, "final-state_part_in_r²SCAN_eV": -0.06}], "in_r²SCAN": {"bader_charge_without_and_with_the_hole_e": [0.86, 0.01], "correction_for_the_hole's_images_already_included_eV": 0.0}}], "agreement_of_the_functionals": {"shifts_whose_sign_they_agree_on": 2, "shifts_whose_sign_they_disagree_on": 0, "other_shifts_within_0.1_eV_of_zero_in_one_or_more": 2, "their_mean_span": "0.12 eV, or 30% of the shifts' mean size"}, "clean_face's_top_atoms'_binding_energies_in_r²SCAN_eV": ["Si bonded to 3 Co and 3 Si, 0.0 Å deep: 98.54", "Si bonded to 4 Co and 3 Si, 1.4 Å deep: 99.23", "Si bonded to 4 Co, 2.9 Å deep: 99.33"], "structure": {"about": "In Å, with z along the outward normal. The atoms with lines are numbered, and the rest of the species and the slab's nearest atoms follow.", "cell_ang": [[11.259, 0.0, 0.0], [-5.629, 9.75, 0.0], [0.0, 0.0, 23.0]], "atoms": ["N1 0.00 0.00 0.00", "C2 -0.54 -0.68 1.25", "C3 0.13 -2.04 1.38", "Si4 -0.35 -0.45 -1.88", "C -0.16 0.23 2.42", "C -2.04 -0.80 1.13", "H 0.93 0.35 2.49", "H -0.62 1.21 2.32", "H -0.50 -0.22 3.36", "H -0.20 -2.52 2.30", "H -0.13 -2.68 0.53", "H 1.22 -1.94 1.41", "H -2.52 0.17 0.98", "H -2.44 -1.24 2.05", "H -2.32 -1.46 0.30", "H -0.27 0.99 0.02", "H 1.02 0.01 0.05", "Co -0.35 -2.62 -2.55", "Co -2.23 0.62 -2.59", "Co 1.55 0.64 -2.63", "Si -0.35 1.72 -3.29", "Si 1.54 -1.55 -3.28", "Si -2.25 -1.56 -3.29", "Si -4.11 -0.45 -1.90", "Si 1.52 -3.71 -1.87", "Si 3.41 -0.44 -1.89", "Si -2.23 -3.70 -1.87", "Si 1.55 2.80 -1.89", "Si -2.24 2.78 -1.86", "Co -4.11 -2.63 -2.49"]}, "run_times": ["the ground state of a slab in VASP, in PBEsol and then RPBE and then r²SCAN (97 atoms): 1,509 s on 16 vCPUs (AMD EPYC).", "a core hole of a slab in VASP, in PBEsol and then RPBE and then r²SCAN, 4 runs (97 atoms): 1,150 to 1,353 s each on 16 vCPUs (AMD EPYC, Intel Xeon)."]}